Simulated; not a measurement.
{"material": "amorphous SiO₂/largely crystalline HfO₂ with an oxide layer of 75% Ca and 25% W", "family": "dipole layers between amorphous silica and largely crystalline hafnia", "design": {"dopant": "W", "codopant": "Ca", "share": 75}, "added_cations_1e14_per_cm2": {"Ca": 5.44, "W": 1.81}, "method": "Learned potentials made this structure. NEP89 quenched the two films, and PET-MAD relaxed them, and then, with every mass set to 25 u, melted the middle of the stack at 5000 K, held it at 3200 K for 4.5 ps, cooled it to 1400 K in 9 ps and then to 100 K, and relaxed it. r²SCAN at 500 eV (PAW, Γ point, dipole correction) then relaxed it for up to 12 steps, towards 0.12 eV/Å. Atoms tagged 0 stayed where the potentials put them, and those tagged 2 moved as one body. The undoped stacks' and crystalline oxides' values were calculated beforehand in the DFT code, with the same PAW files. A threshold shift is the vacuum step of a blank, which is the same stack with a layer of HfO₂, less this stack's.", "check_against_measurements": "This method missed its check: for six elements, differences between mean shifts were 0.32 V off, where 0.25 was allowed and predicting no change gives 0.44. That supports a large change's direction, and not its size. The other quantities are unchecked. No measured shift was compared for Ca. No measured shift was compared for W.", "limits": "There is no silicon channel, gate metal or fixed charge, and the layer was put at the interface by hand. The potentials have no explicit long-range electrostatics. PET-MAD's energies favour large dipoles more than r²SCAN's do, so it probably exaggerates differences between layers. The slab's free faces can set its gap. The melt's height is fixed by an assumed volume for each oxide, which the added thickness mostly repeats.", "note": "This is one small glass. Its step scatters from glass to glass by 0.6 to 1.2 V, depending on the layer, so only the mean of many is a prediction. A state's shares are as the DFT code divides it among the atoms, and another division would give other shares.", "zero_of_the_shifts": "The blank only adds HfO₂ to HfO₂, which should shift nothing, yet its vacuum step lies 0.26 ± 0.05 V from that of the stack with no layer, for an unknown cause. So the zero of these shifts is unsure by about that much, and those from the blank were mostly more negative than the measured ones.", "threshold_shift_of_all_cells_V": {"mean": -0.67, "standard_error": 0.084, "cells": 128, "mean_from_the_stack_with_no_layer": -0.406}, "r2SCAN": {"vacuum_step_hafnia_less_silica_eV": 0.772, "slab_gap_eV": 2.577, "highest_filled_state_shares": {"Si": 0.0, "O": 0.93, "Hf": 0.04, "Ca": 0.03, "W": 0.0}, "lowest_empty_state_shares": {"Si": 0.41, "O": 0.57, "Hf": 0.0, "Ca": 0.03, "W": 0.0}, "threshold_shift_V": -2.638, "largest_force_left_eV_per_angstrom": 0.038, "dopants": {"Ca": {"effective_coordination_number": 4.22, "oxygen_bond_angstrom": 2.329, "share_of_its_oxygens_on_Si": 0.37, "share_of_its_oxygens_on_Hf": 0.47}, "W": {"effective_coordination_number": 4.57, "oxygen_bond_angstrom": 1.837, "share_of_its_oxygens_on_Si": 0.2, "share_of_its_oxygens_on_Hf": 0.4}}, "Si_O_Si_bridges": 44, "oxygens_on_one_Si": 8, "O_O_bonds": 0}, "structure_from_the_learned_potentials": {"cell_angstrom": [10.5, 10.5, 29.0], "elements": "Si O O O O Si O Si O O O O O O O O Si O O O O Si Si O Si Si Si Si O O O O O O O O O Si O O O Si Si O O O Si O Si Si Si Si O O Si O O O O O O O Si Si O O Si Si O Si O O O O O O O Hf O O O O O O Hf Hf Hf Hf Hf Hf Hf O O Hf Hf Hf Hf Hf Hf Hf Hf Hf Hf O O O O O Hf O O O Hf O O Hf O O O O O O O O O O O O O Hf O O Hf O O O O O Hf O O O O O Ca Ca O O W O Ca Ca Ca O Ca O O O O O O O W O", "tags": "00000110011001011111111110001000100000011011111001110100100101001111111022111212111212111222212111111221221221112122111222122212221122221112211211111111111111111111", "positions_angstrom": [[9.438, 1.567, 7.293], [3.667, 6.087, 7.453], [10.252, 8.343, 5.673], [7.912, 2.169, 7.446], [0.241, 3.894, 8.574], [2.331, 6.165, 11.325], [2.217, 2.868, 12.331], [0.986, 3.529, 7.201], [6.335, 0.138, 7.208], [6.247, 5.181, 14.332], [4.257, 10.203, 10.141], [3.45, 8.221, 8.976], [4.907, 9.695, 5.316], [0.258, 1.141, 11.216], [9.073, 8.654, 8.172], [8.345, 7.926, 13.683], [9.219, 4.252, 12.511], [5.716, 0.952, 11.85], [9.592, 4.537, 10.931], [3.818, 9.79, 12.583], [2.981, 7.686, 11.285], [6.304, 6.99, 10.694], [5.058, 0.216, 13.22], [2.078, 7.346, 16.237], [10.396, 5.104, 9.651], [6.342, 1.71, 7.563], [2.511, 9.424, 8.386], [1.383, 8.343, 5.876], [3.356, 4.944, 10.932], [2.467, 2.821, 7.323], [5.47, 8.047, 7.256], [5.261, 2.635, 6.747], [4.869, 3.677, 12.633], [9.355, 0.16, 6.512], [1.267, 4.969, 6.527], [10.402, 2.577, 6.437], [9.43, 6.233, 8.913], [3.481, 10.419, 5.728], [10.253, 1.352, 8.687], [1.653, 10.186, 9.503], [5.51, 6.557, 9.36], [2.72, 5.62, 6.206], [3.561, 3.486, 11.636], [6.289, 5.811, 11.756], [5.974, 1.618, 9.178], [5.562, 8.288, 11.35], [0.843, 1.942, 12.585], [7.583, 8.795, 5.927], [6.082, 9.27, 6.392], [4.983, 1.17, 10.382], [4.042, 8.927, 11.218], [9.146, 7.82, 9.498], [2.229, 6.995, 5.442], [9.819, 9.259, 10.336], [9.071, 9.065, 6.584], [2.196, 9.582, 5.157], [1.078, 0.836, 13.679], [1.453, 8.596, 7.482], [3.56, 4.339, 5.54], [7.805, 7.64, 10.427], [3.37, 10.364, 7.368], [1.148, 6.02, 10.194], [4.518, 7.212, 8.265], [3.714, 2.834, 6.226], [9.356, 5.551, 13.451], [7.642, 3.754, 12.563], [9.499, 6.978, 14.339], [6.254, 4.579, 12.863], [10.153, 3.002, 12.953], [0.178, 0.235, 9.89], [3.933, 2.384, 10.505], [3.457, 1.497, 5.297], [0.293, 9.779, 21.816], [3.798, 2.005, 22.024], [3.856, 6.155, 18.087], [2.056, 0.586, 19.951], [5.568, 0.633, 19.852], [7.296, 0.533, 23.405], [5.549, 3.423, 20.163], [7.292, 9.779, 21.818], [9.314, 3.42, 16.202], [5.581, 5.932, 19.912], [0.238, 3.249, 18.391], [5.544, 6.94, 23.836], [7.267, 4.837, 19.699], [3.796, 0.532, 23.404], [9.016, 1.971, 18.644], [7.329, 9.916, 19.687], [2.135, 7.349, 18.335], [2.044, 8.37, 22.301], [9.045, 3.124, 22.32], [9.043, 4.498, 23.79], [2.046, 1.683, 23.84], [8.951, 7.232, 17.926], [5.545, 8.37, 22.3], [0.251, 9.822, 19.672], [2.066, 2.019, 18.557], [5.526, 2.181, 18.463], [5.507, 7.432, 18.218], [3.844, 4.831, 19.686], [3.814, 10.026, 19.678], [7.294, 5.79, 23.415], [3.794, 5.79, 23.414], [5.575, 8.621, 20.029], [9.044, 6.939, 23.836], [5.543, 9.744, 23.767], [0.538, 5.568, 17.683], [2.042, 4.498, 23.789], [5.546, 3.122, 22.321], [0.223, 8.306, 18.18], [7.363, 0.8, 18.045], [1.991, 5.899, 19.823], [0.294, 5.789, 23.414], [7.11, 6.0, 17.856], [3.793, 4.53, 21.835], [0.295, 0.533, 23.404], [2.023, 3.346, 20.177], [3.787, 0.9, 18.027], [0.241, 0.79, 18.168], [0.294, 4.531, 21.834], [5.544, 4.498, 23.789], [7.295, 4.532, 21.834], [1.986, 8.583, 20.121], [0.295, 2.008, 22.025], [9.047, 9.742, 23.768], [2.043, 6.939, 23.834], [3.408, 5.157, 15.098], [3.795, 7.253, 22.019], [0.294, 7.253, 22.017], [9.045, 8.369, 22.301], [7.494, 8.566, 18.158], [9.112, 5.894, 19.504], [2.046, 3.122, 22.32], [9.046, 1.682, 23.842], [7.294, 7.253, 22.018], [7.297, 2.008, 22.026], [5.738, 2.424, 16.448], [7.368, 3.356, 18.338], [0.304, 4.739, 19.772], [5.548, 1.682, 23.843], [2.046, 9.745, 23.769], [3.769, 3.386, 18.275], [9.052, 8.636, 20.193], [3.79, 9.778, 21.816], [5.928, 0.01, 16.152], [8.044, 9.507, 12.332], [5.596, 8.245, 16.393], [1.74, 2.818, 16.442], [2.34, 6.477, 14.647], [0.842, 5.041, 15.084], [5.985, 7.51, 14.417], [2.09, 9.603, 14.423], [3.854, 2.938, 15.417], [0.503, 7.632, 14.201], [7.172, 4.293, 16.231], [6.306, 9.867, 13.803], [4.323, 0.928, 14.438], [1.876, 5.88, 12.816], [9.062, 3.387, 20.228], [9.012, 0.634, 20.067], [9.065, 6.735, 15.927], [3.534, 7.671, 14.059], [0.428, 4.095, 16.513], [3.679, 8.675, 18.216]]}, "structure_after_r2SCAN": {"cell_angstrom": [10.5, 10.5, 29.0], "elements": "Si O O O O Si O Si O O O O O O O O Si O O O O Si Si O Si Si Si Si O O O O O O O O O Si O O O Si Si O O O Si O Si Si Si Si O O Si O O O O O O O Si Si O O Si Si O Si O O O O O O O Hf O O O O O O Hf Hf Hf Hf Hf Hf Hf O O Hf Hf Hf Hf Hf Hf Hf Hf Hf Hf O O O O O Hf O O O Hf O O Hf O O O O O O O O O O O O O Hf O O Hf O O O O O Hf O O O O O Ca Ca O O W O Ca Ca Ca O Ca O O O O O O O W O", "tags": "00000110011001011111111110001000100000011011111001110100100101001111111022111212111212111222212111111221221221112122111222122212221122221112211211111111111111111111", "positions_angstrom": [[9.438, 1.567, 7.293], [3.667, 6.087, 7.453], [10.252, 8.343, 5.673], [7.912, 2.169, 7.446], [0.241, 3.894, 8.574], [2.35, 6.152, 11.252], [2.231, 2.855, 12.27], [0.986, 3.529, 7.201], [6.335, 0.138, 7.208], [6.281, 5.086, 14.26], [4.294, 10.174, 10.106], [3.45, 8.221, 8.976], [4.907, 9.695, 5.316], [0.268, 1.135, 11.202], [9.073, 8.654, 8.172], [8.376, 7.882, 13.656], [9.248, 4.216, 12.487], [5.705, 0.965, 11.826], [9.651, 4.532, 10.922], [3.82, 9.793, 12.536], [2.986, 7.674, 11.229], [6.326, 6.973, 10.68], [5.064, 0.202, 13.187], [2.159, 7.307, 16.116], [10.414, 5.114, 9.638], [6.342, 1.71, 7.563], [2.511, 9.424, 8.386], [1.383, 8.343, 5.876], [3.364, 4.922, 10.844], [2.467, 2.821, 7.323], [5.47, 8.047, 7.256], [5.261, 2.635, 6.747], [4.905, 3.646, 12.508], [9.355, 0.16, 6.512], [1.267, 4.969, 6.527], [10.402, 2.577, 6.437], [9.43, 6.233, 8.913], [3.481, 10.419, 5.728], [10.253, 1.352, 8.687], [1.666, 10.201, 9.491], [5.523, 6.554, 9.339], [2.72, 5.62, 6.206], [3.565, 3.468, 11.562], [6.347, 5.774, 11.711], [5.982, 1.62, 9.166], [5.56, 8.243, 11.344], [0.878, 1.922, 12.568], [7.583, 8.795, 5.927], [6.082, 9.27, 6.392], [4.98, 1.156, 10.362], [4.056, 8.903, 11.2], [9.162, 7.818, 9.501], [2.229, 6.995, 5.442], [9.849, 9.245, 10.324], [9.071, 9.065, 6.584], [2.196, 9.582, 5.157], [1.118, 0.794, 13.634], [1.453, 8.596, 7.482], [3.56, 4.339, 5.54], [7.815, 7.644, 10.412], [3.37, 10.364, 7.368], [1.179, 6.041, 10.102], [4.518, 7.212, 8.265], [3.714, 2.834, 6.226], [9.342, 5.51, 13.426], [7.677, 3.686, 12.472], [9.536, 6.936, 14.313], [6.294, 4.509, 12.787], [10.184, 2.974, 12.938], [0.187, 0.231, 9.89], [3.903, 2.35, 10.43], [3.457, 1.497, 5.297], [0.408, 9.643, 21.654], [3.912, 1.869, 21.862], [3.95, 6.034, 17.938], [2.169, 0.473, 19.781], [5.678, 0.521, 19.703], [7.411, 0.397, 23.243], [5.656, 3.302, 19.998], [7.407, 9.643, 21.656], [9.416, 3.315, 16.071], [5.671, 5.809, 19.767], [0.356, 3.133, 18.234], [5.659, 6.804, 23.674], [7.375, 4.731, 19.569], [3.91, 0.396, 23.242], [9.135, 1.864, 18.497], [7.428, 9.819, 19.54], [2.242, 7.233, 18.225], [2.159, 8.234, 22.139], [9.16, 2.988, 22.158], [9.158, 4.362, 23.628], [2.161, 1.547, 23.678], [9.033, 7.196, 17.912], [5.66, 8.234, 22.138], [0.372, 9.718, 19.511], [2.186, 1.9, 18.394], [5.668, 2.072, 18.32], [5.597, 7.318, 18.09], [3.947, 4.7, 19.53], [3.927, 9.908, 19.533], [7.409, 5.654, 23.253], [3.909, 5.654, 23.253], [5.684, 8.503, 19.884], [9.159, 6.803, 23.674], [5.658, 9.608, 23.606], [0.696, 5.442, 17.559], [2.157, 4.362, 23.627], [5.66, 2.986, 22.159], [0.349, 8.217, 18.035], [7.468, 0.71, 17.908], [2.107, 5.782, 19.706], [0.409, 5.653, 23.252], [7.232, 5.923, 17.764], [3.907, 4.394, 21.674], [0.41, 0.397, 23.242], [2.164, 3.221, 19.998], [3.918, 0.782, 17.861], [0.361, 0.682, 18.009], [0.408, 4.395, 21.672], [5.659, 4.362, 23.627], [7.41, 4.396, 21.672], [2.101, 8.469, 19.969], [0.41, 1.872, 21.863], [9.162, 9.606, 23.607], [2.158, 6.803, 23.672], [3.46, 5.113, 14.941], [3.91, 7.117, 21.857], [0.408, 7.117, 21.855], [9.16, 8.233, 22.139], [7.548, 8.512, 17.985], [9.234, 5.769, 19.393], [2.161, 2.986, 22.159], [9.16, 1.546, 23.68], [7.409, 7.117, 21.856], [7.411, 1.872, 21.864], [5.912, 2.333, 16.309], [7.496, 3.266, 18.198], [0.426, 4.616, 19.629], [5.662, 1.546, 23.681], [2.16, 9.609, 23.607], [3.899, 3.281, 18.06], [9.151, 8.475, 19.975], [3.905, 9.642, 21.654], [6.011, -0.118, 16.085], [8.122, 9.52, 12.4], [5.658, 8.111, 16.251], [1.839, 2.72, 16.276], [2.369, 6.429, 14.54], [0.906, 4.979, 14.962], [5.989, 7.406, 14.294], [2.154, 9.573, 14.416], [3.998, 2.933, 15.449], [0.534, 7.576, 14.121], [7.313, 4.234, 16.128], [6.313, 9.827, 13.727], [4.332, 0.893, 14.412], [1.852, 5.834, 12.71], [9.189, 3.251, 20.069], [9.137, 0.498, 19.898], [9.157, 6.68, 15.889], [3.548, 7.626, 13.906], [0.531, 3.992, 16.377], [3.786, 8.559, 18.078]]}, "run_times": ["melt and quench of 2 cells with the learned potential PET-MAD, 64 runs (164 atoms): 2,000 to 4,723 s each on 4 vCPUs (AMD EPYC, Intel Xeon).", "r²SCAN relaxation, 128 runs (164 atoms): 108 to 701 s each on 16 vCPUs (AMD EPYC, Intel Xeon).", "HSE06 single point, 4 runs (164 atoms): 412 to 460 s each on 16 vCPUs (AMD EPYC)."]}